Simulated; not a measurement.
{"material": "amorphous SiO₂/largely crystalline HfO₂ with an oxide layer of 75% V and 25% Mg", "family": "dipole layers between amorphous silica and largely crystalline hafnia", "design": {"dopant": "Mg", "codopant": "V", "share": 75}, "added_cations_1e14_per_cm2": {"Mg": 1.81, "V": 5.44}, "method": "Learned potentials made this structure. NEP89 quenched the two films, and PET-MAD relaxed them, and then, with every mass set to 25 u, melted the middle of the stack at 5000 K, held it at 3200 K for 4.5 ps, cooled it to 1400 K in 9 ps and then to 100 K, and relaxed it. r²SCAN at 500 eV (PAW, Γ point, dipole correction) then relaxed it for up to 12 steps, towards 0.12 eV/Å. Atoms tagged 0 stayed where the potentials put them, and those tagged 2 moved as one body. The undoped stacks' and crystalline oxides' values were calculated beforehand in the DFT code, with the same PAW files. A threshold shift is the vacuum step of a blank, which is the same stack with a layer of HfO₂, less this stack's.", "check_against_measurements": "This method missed its check: for six elements, differences between mean shifts were 0.32 V off, where 0.25 was allowed and predicting no change gives 0.44. That supports a large change's direction, and not its size. The other quantities are unchecked. No measured shift was compared for V.", "limits": "There is no silicon channel, gate metal or fixed charge, and the layer was put at the interface by hand. The potentials have no explicit long-range electrostatics. PET-MAD's energies favour large dipoles more than r²SCAN's do, so it probably exaggerates differences between layers. The slab's free faces can set its gap. The melt's height is fixed by an assumed volume for each oxide, which the added thickness mostly repeats.", "note": "This is one small glass. Its step scatters from glass to glass by 0.6 to 1.2 V, depending on the layer, so only the mean of many is a prediction. A state's shares are as the DFT code divides it among the atoms, and another division would give other shares.", "zero_of_the_shifts": "The blank only adds HfO₂ to HfO₂, which should shift nothing, yet its vacuum step lies 0.26 ± 0.05 V from that of the stack with no layer, for an unknown cause. So the zero of these shifts is unsure by about that much, and those from the blank were mostly more negative than the measured ones. This layer's mean shift is negative from the blank and positive from the stack with no layer, so the calculation doesn't show which way it moves a threshold.", "threshold_shift_of_all_cells_V": {"mean": -0.154, "standard_error": 0.07, "cells": 122, "mean_from_the_stack_with_no_layer": 0.121}, "r2SCAN": {"vacuum_step_hafnia_less_silica_eV": -0.425, "slab_gap_eV": 1.842, "highest_filled_state_shares": {"O": 0.95, "Si": 0.0, "Hf": 0.05, "V": 0.0, "Mg": 0.0}, "lowest_empty_state_shares": {"O": 0.25, "Si": 0.01, "Hf": 0.02, "V": 0.71, "Mg": 0.0}, "threshold_shift_V": -1.437, "largest_force_left_eV_per_angstrom": 0.103, "dopants": {"Mg": {"effective_coordination_number": 5.31, "oxygen_bond_angstrom": 2.103, "share_of_its_oxygens_on_Si": 0.27, "share_of_its_oxygens_on_Hf": 0.64}, "V": {"effective_coordination_number": 3.79, "oxygen_bond_angstrom": 1.716, "share_of_its_oxygens_on_Si": 0.25, "share_of_its_oxygens_on_Hf": 0.62}}, "Si_O_Si_bridges": 43, "oxygens_on_one_Si": 10, "O_O_bonds": 0}, "structure_from_the_learned_potentials": {"cell_angstrom": [10.5, 10.5, 29.0], "elements": "O O O O Si O Si O O O O O Si O O Si Si Si O Si Si O O O Si O Si O O Si O O O Si O O O O O Si Si O O Si O O O O O Si Si O O O O O O Si Si O Si O O O Si Si O O Si O O Si O Hf Hf O O O O O O O O O O O O Hf O O Hf Hf O O O Hf Hf O O Hf O Hf Hf O Hf Hf Hf Hf O O Hf O Hf O O O O O O O O O O Hf O O O O Hf Hf Hf Hf O O O O Hf O Hf O O Hf O O V O O V O O O O O V O O O V O O O O Mg V O V O O Mg", "tags": "0100111100100001010001101111000100100000111011001000101111110001101011012121122222111221122212221112111211211122221211112111212221121222222121111111111111111111111111111", "positions_angstrom": [[7.958, 3.794, 7.463], [5.978, 8.506, 9.922], [5.118, 6.359, 5.163], [9.864, 5.05, 5.912], [2.87, 9.759, 9.32], [0.679, 2.863, 9.505], [3.235, 4.641, 10.875], [5.478, 9.85, 12.216], [9.252, 0.925, 7.614], [0.346, 1.408, 5.481], [4.817, 4.672, 11.179], [6.62, 9.999, 7.477], [1.799, 3.466, 8.425], [5.679, 4.941, 7.252], [5.818, 0.955, 5.304], [0.124, 7.69, 11.87], [1.825, 1.175, 6.159], [5.699, 8.36, 11.511], [1.164, 7.209, 6.37], [4.845, 2.131, 5.854], [5.746, 4.946, 5.619], [6.505, 3.615, 9.556], [2.569, 4.252, 12.342], [1.703, 10.051, 6.164], [0.834, 1.381, 10.13], [4.416, 7.476, 11.968], [8.002, 6.517, 11.606], [7.308, 5.064, 11.815], [5.318, 7.782, 7.492], [0.31, 5.913, 6.944], [3.46, 8.271, 5.818], [8.671, 0.875, 12.586], [8.858, 8.914, 8.643], [5.643, 9.071, 8.426], [2.826, 8.9, 10.678], [2.117, 8.838, 8.243], [7.311, 4.863, 5.154], [4.976, 3.59, 5.102], [1.847, 2.175, 7.447], [2.095, 8.552, 6.644], [9.377, 7.502, 9.196], [7.867, 2.16, 14.848], [6.402, 2.779, 12.176], [9.296, 1.217, 5.985], [9.443, 6.679, 12.361], [3.018, 3.793, 9.474], [4.357, 10.012, 8.744], [9.771, 6.56, 7.969], [8.219, 6.707, 10.016], [6.4, 3.652, 7.936], [5.002, 7.804, 5.892], [8.697, 2.614, 5.408], [0.116, 7.678, 10.245], [8.28, 0.032, 5.435], [7.567, 0.489, 9.84], [5.999, 0.601, 14.272], [2.775, 6.145, 10.454], [8.817, 0.058, 8.958], [4.876, 10.026, 13.81], [1.623, 7.361, 12.398], [6.719, 10.214, 5.839], [3.318, 1.574, 5.581], [5.481, 2.404, 7.364], [10.152, 0.316, 9.888], [7.268, 0.713, 15.264], [8.514, 4.124, 5.966], [2.224, 0.691, 9.651], [6.064, 8.851, 5.215], [6.267, 3.986, 11.108], [7.016, 7.684, 12.152], [1.253, 4.799, 7.676], [2.899, 7.457, 11.385], [6.31, 2.391, 22.074], [4.849, 7.002, 15.759], [7.775, 2.389, 23.466], [10.274, 9.191, 12.361], [7.753, 0.575, 19.987], [1.057, 5.892, 22.077], [1.058, 9.396, 22.074], [1.06, 2.395, 22.084], [9.033, 9.405, 21.876], [3.821, 7.645, 23.833], [6.838, 3.918, 16.317], [7.536, 5.669, 18.557], [9.483, 9.924, 17.774], [6.628, 4.137, 23.896], [3.784, 9.406, 21.877], [8.863, 9.334, 19.818], [2.977, 7.089, 16.846], [3.82, 4.143, 23.843], [5.197, 7.64, 22.367], [7.78, 5.888, 23.465], [4.497, 3.572, 14.333], [1.383, 7.644, 23.886], [9.036, 2.392, 21.884], [5.191, 0.642, 22.366], [6.03, 4.094, 18.274], [7.356, 9.182, 18.391], [5.213, 5.941, 17.609], [10.442, 0.644, 22.368], [4.898, 0.672, 20.27], [0.916, 3.933, 17.309], [6.257, 7.443, 18.744], [6.633, 7.639, 23.892], [9.254, 6.036, 19.727], [3.687, 9.341, 19.787], [7.78, 9.393, 23.463], [3.667, 2.446, 19.689], [10.301, 0.496, 20.141], [2.491, 0.541, 19.386], [2.53, 5.892, 23.463], [6.307, 9.391, 22.077], [2.528, 2.393, 23.471], [9.067, 4.143, 23.84], [9.881, 4.143, 20.198], [1.376, 0.642, 23.895], [10.414, 2.241, 18.158], [4.869, 8.67, 14.642], [10.474, 2.86, 15.574], [2.318, 3.405, 18.594], [9.067, 0.641, 23.841], [10.283, 7.726, 20.177], [5.004, 3.973, 20.089], [6.208, 0.627, 18.643], [6.624, 0.642, 23.892], [6.176, 5.84, 14.761], [3.818, 0.644, 23.839], [1.379, 4.146, 23.898], [10.445, 7.644, 22.364], [9.087, 2.263, 19.757], [0.869, 0.391, 18.217], [10.444, 4.141, 22.372], [5.084, 7.827, 20.276], [9.034, 5.894, 21.88], [9.072, 7.646, 23.833], [3.787, 5.889, 21.88], [2.529, 9.396, 23.461], [3.785, 2.396, 21.885], [5.192, 4.138, 22.371], [3.422, 0.253, 13.906], [6.308, 5.887, 22.081], [6.498, 3.948, 14.305], [2.654, 7.568, 19.512], [0.831, 1.46, 11.766], [8.285, 8.984, 16.733], [0.685, 5.881, 18.196], [1.743, 8.973, 15.1], [10.23, 0.402, 12.644], [9.128, 7.595, 16.552], [9.347, 4.563, 16.999], [0.37, 0.581, 14.22], [8.244, 9.872, 15.184], [4.944, 2.264, 18.138], [1.834, 7.308, 18.067], [8.588, 4.589, 14.442], [2.076, 4.21, 15.538], [7.445, 2.79, 18.847], [3.049, 4.47, 14.137], [1.248, 8.888, 17.865], [4.915, 9.477, 18.272], [6.662, 7.777, 16.599], [1.884, 0.776, 16.482], [6.949, 0.946, 11.595], [1.937, 0.019, 14.932], [6.872, 0.711, 16.791], [8.964, 3.494, 15.677], [3.559, 6.025, 14.347], [7.828, 7.539, 20.09], [7.76, 5.961, 16.359]]}, "structure_after_r2SCAN": {"cell_angstrom": [10.5, 10.5, 29.0], "elements": "O O O O Si O Si O O O O O Si O O Si Si Si O Si Si O O O Si O Si O O Si O O O Si O O O O O Si Si O O Si O O O O O Si Si O O O O O O Si Si O Si O O O Si Si O O Si O O Si O Hf Hf O O O O O O O O O O O O Hf O O Hf Hf O O O Hf Hf O O Hf O Hf Hf O Hf Hf Hf Hf O O Hf O Hf O O O O O O O O O O Hf O O O O Hf Hf Hf Hf O O O O Hf O Hf O O Hf O O V O O V O O O O O V O O O V O O O O Mg V O V O O Mg", "tags": "0100111100100001010001101111000100100000111011001000101111110001101011012121122222111221122212221112111211211122221211112111212221121222222121111111111111111111111111111", "positions_angstrom": [[7.958, 3.794, 7.463], [6.049, 8.473, 9.871], [5.118, 6.359, 5.163], [9.864, 5.05, 5.912], [2.873, 9.759, 9.318], [0.692, 2.872, 9.508], [3.334, 4.678, 10.778], [5.595, 9.888, 12.068], [9.252, 0.925, 7.614], [0.346, 1.408, 5.481], [4.919, 4.705, 11.073], [6.62, 9.999, 7.477], [1.799, 3.466, 8.425], [5.679, 4.941, 7.252], [5.818, 0.955, 5.304], [0.224, 7.644, 11.836], [1.825, 1.175, 6.159], [5.788, 8.369, 11.458], [1.164, 7.209, 6.37], [4.845, 2.131, 5.854], [5.746, 4.946, 5.619], [6.575, 3.586, 9.53], [2.693, 4.289, 12.238], [1.703, 10.051, 6.164], [0.864, 1.379, 10.105], [4.497, 7.507, 11.904], [8.072, 6.529, 11.611], [7.373, 5.067, 11.821], [5.318, 7.782, 7.492], [0.31, 5.913, 6.944], [3.46, 8.271, 5.818], [8.792, 0.796, 12.469], [8.858, 8.914, 8.643], [5.643, 9.071, 8.426], [2.821, 8.923, 10.687], [2.117, 8.838, 8.243], [7.311, 4.863, 5.154], [4.976, 3.59, 5.102], [1.847, 2.175, 7.447], [2.095, 8.552, 6.644], [9.397, 7.508, 9.193], [8.274, 2.187, 14.573], [6.533, 2.79, 12.101], [9.296, 1.217, 5.985], [9.515, 6.683, 12.345], [3.058, 3.792, 9.417], [4.357, 10.012, 8.744], [9.771, 6.56, 7.969], [8.261, 6.691, 10.018], [6.4, 3.652, 7.936], [5.002, 7.804, 5.892], [8.697, 2.614, 5.408], [0.158, 7.667, 10.213], [8.28, 0.032, 5.435], [7.582, 0.499, 9.809], [6.333, 0.665, 14.014], [2.915, 6.187, 10.328], [8.834, 0.056, 8.954], [5.118, 10.128, 13.681], [1.713, 7.242, 12.329], [6.719, 10.214, 5.839], [3.318, 1.574, 5.581], [5.481, 2.404, 7.364], [10.182, 0.316, 9.871], [7.657, 0.738, 14.957], [8.514, 4.124, 5.966], [2.245, 0.704, 9.596], [6.064, 8.851, 5.215], [6.349, 3.997, 11.057], [7.097, 7.71, 12.128], [1.253, 4.799, 7.676], [2.983, 7.455, 11.33], [6.727, 2.372, 21.728], [5.182, 7.04, 15.537], [8.192, 2.369, 23.12], [10.48, 9.158, 12.334], [8.159, 0.558, 19.64], [1.474, 5.872, 21.731], [1.475, 9.376, 21.728], [1.477, 2.375, 21.738], [9.45, 9.385, 21.53], [4.238, 7.626, 23.487], [7.171, 3.929, 16.032], [7.905, 5.646, 18.264], [9.904, 9.897, 17.42], [7.044, 4.118, 23.55], [4.202, 9.386, 21.531], [9.271, 9.313, 19.48], [3.298, 7.066, 16.61], [4.237, 4.124, 23.497], [5.614, 7.62, 22.021], [8.197, 5.869, 23.119], [4.776, 3.646, 14.136], [1.8, 7.625, 23.54], [9.453, 2.373, 21.538], [5.608, 0.622, 22.02], [6.395, 4.086, 17.981], [7.759, 9.179, 18.055], [5.579, 5.961, 17.314], [10.858, 0.625, 22.022], [5.299, 0.638, 19.929], [1.256, 3.943, 17.096], [6.675, 7.434, 18.428], [7.05, 7.62, 23.546], [9.658, 6.018, 19.391], [4.071, 9.323, 19.437], [8.197, 9.374, 23.117], [4.052, 2.415, 19.382], [10.7, 0.494, 19.807], [2.89, 0.556, 19.113], [2.947, 5.872, 23.117], [6.724, 9.371, 21.731], [2.945, 2.373, 23.125], [9.484, 4.124, 23.494], [10.283, 4.119, 19.832], [1.793, 0.622, 23.549], [10.733, 2.218, 17.8], [5.128, 8.781, 14.508], [10.866, 2.974, 15.226], [2.643, 3.368, 18.36], [9.484, 0.622, 23.495], [10.698, 7.717, 19.817], [5.388, 3.959, 19.773], [6.6, 0.628, 18.32], [7.041, 0.622, 23.546], [6.452, 5.873, 14.484], [4.235, 0.625, 23.493], [1.796, 4.126, 23.552], [10.862, 7.625, 22.018], [9.453, 2.256, 19.426], [1.262, 0.412, 17.962], [10.861, 4.122, 22.026], [5.501, 7.855, 19.931], [9.451, 5.875, 21.534], [9.489, 7.626, 23.487], [4.204, 5.87, 21.534], [2.946, 9.377, 23.115], [4.202, 2.377, 21.539], [5.609, 4.118, 22.025], [3.698, 0.407, 13.732], [6.726, 5.868, 21.735], [6.805, 3.99, 14.063], [3.08, 7.485, 19.258], [0.943, 1.442, 11.732], [8.684, 8.972, 16.409], [1.021, 5.884, 17.948], [2.111, 9.073, 14.928], [10.359, 0.362, 12.604], [9.528, 7.583, 16.2], [9.688, 4.549, 16.763], [0.525, 0.575, 14.155], [8.573, 9.859, 14.848], [5.309, 2.254, 17.815], [2.194, 7.302, 17.853], [8.882, 4.688, 14.23], [2.44, 4.278, 15.416], [7.806, 2.786, 18.539], [3.333, 4.53, 13.98], [1.735, 8.946, 17.678], [5.287, 9.474, 17.911], [7.062, 7.767, 16.287], [2.282, 0.894, 16.243], [7.026, 0.942, 11.577], [2.209, 0.129, 14.723], [7.295, 0.729, 16.486], [9.337, 3.536, 15.398], [3.847, 6.088, 14.143], [8.243, 7.538, 19.756], [8.134, 5.964, 16.04]]}, "run_times": ["melt and quench of 2 cells with the learned potential PET-MAD, 64 runs (169 atoms): 4,422 to 5,879 s each on 4 vCPUs (AMD EPYC).", "r²SCAN relaxation, 128 runs (169 atoms): 109 to 1,428 s each on 16 vCPUs (AMD EPYC, Intel Xeon).", "HSE06 single point, 4 runs (169 atoms): 686 to 1,022 s each on 16 vCPUs (AMD EPYC)."]}